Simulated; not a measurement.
{"property": "formation energy and charge levels of a defect in a 2D semiconductor or insulator", "host": "monolayer SnSe (puckered)", "formula": "SnSe", "defect": "Sb on a site of Sn", "symbol": "Sb_Sn", "series": ["Atoms on a site of Sn, in monolayer SnSe, with what is put in changing", "Monolayers with Sb on the site of a cation, with the host changing"], "method": "Plane-wave PAW DFT in our DFT code, on a free-standing monolayer that repeats only in its plane, with no symmetry and no vibrations. r²SCAN+rVV10 made 71 rough relaxations in a cell of 48 sites at one k-point, from different sites, remade bonds, random moves and net spins, and from the lowest neutral shapes among 120 relaxations in the learned potential PET-MAD and in another. r²SCAN+rVV10 relaxed the lowest few at each charge in the main cell of 100 sites at Γ, and HSE06, which has no dispersion here, relaxed the lowest few of those, and each charge's shape at the next. r²SCAN+rVV10 also tried HSE06's lowest. rev-vdW-DF2 relaxed only r²SCAN+rVV10's lowest, or failing that HSE06's. Each of these three functionals has its own lattice, which is held. Forces were brought under 0.025 eV/Å. The charges from −2 to +2 were tried. The screened hybrid is a single point on HSE06's structure. It is r²SCAN with a share of exact exchange that follows the sheet's calculated screening, from 7% at short range to 100% at long range. Spin–orbit coupling is only in the values that name it, which are single points with any moment along the normal. Each listed charge's lowest state in the main cell was tested by our DFT code's search for lower electronic states. A charged cell is corrected to a lone defect by our own form of the dielectric-slab correction (after Komsa and others, Phys. Rev. X 4, 031044), with r²SCAN+rVV10's static polarisabilities and the far atoms' potentials.", "lab_check_and_known_error": "This kind missed its lab check for levels, sites and ionisation energies, and passed it for the type of doping. The levels were measured by tunnelling in Mo and W dichalcogenides on substrates, while these sheets are free, and are themselves uncertain by 0.1 to 0.35 eV. With spin–orbit shifts added, HSE06's one-electron levels missed 21 measured depths by 0.30 eV on average (14% of the gap, against a mark of 10%), mostly by being shallower, and ordered 87% of clearly different pairs rightly. Its charge transition levels missed 12 by 0.29 eV (15%), the screened hybrid's by 0.27 (14%), and both ordered only 55% rightly. HSE06 had the measured type of doping in 24 of 26 cases, and the site, shape or spin in 10 of 14, some of them measured on thicker crystals, and two hosts' ionisation energies missed by 3% on average. Before doubtful measurements were set aside those were 25 of 29, 10 of 15 and, for three hosts, 6%. No formation energy was checked against a measurement. In r²SCAN+rVV10, and mostly in Mo and W dichalcogenides, a cell about twice as large moved formation energies and levels by 0.02 eV on average (under 1% of the mean energy or gap), though a shallow carrier's can move by 0.2. In that functional VASP repeated 49 formation energies to 0.02 eV on average (0.7% of their mean size), and 99 levels to under 0.01 eV (0.3% of the gap). In 59 cases from across this kind, a search with three times the starts found an HSE06 state that was over 0.1 eV lower (4% of a typical gap) at 10 of 195 charges, by up to 0.85 eV, though at none in a Mo or W dichalcogenide.", "definitions": "A defect counts as named while its guests stay near their sites and no other atom leaves its own by most of a bond. Other defects of the same atoms, such as swaps, weren't searched in full. Charge transition levels are thermodynamic, between the lowest shapes and spins found at each charge, and include the weakly screened energy of charging a sheet in vacuum. Of the band gaps, only the screened hybrid's and G₀W₀'s have that energy too, so a level just beyond another method's edge (a negative depth) can be inside a free sheet's gap. The screened hybrid's depths can be a few tenths of an eV too large, as its gap is mostly wider than G₀W₀'s and lacks spin–orbit coupling. A substrate or a dielectric would narrow the gap, and make donors and acceptors shallower. A carrier spreads over the cell if its mean weight on the outer half of the atoms is over 60% of that on all. A charge that is only such a carrier isn't counted, and a method that doesn't hold a charge has no value for its levels. A defect that is positive at mid-gap acts as a donor, and one that is negative as an acceptor, while a neutral one may still be a deep trap. There two charges are given where a level lies within 0.1 eV, and a neutral defect's spread carrier counts as given up. The screening length is 2π times the in-plane polarisability. One-electron levels are Kohn–Sham eigenvalues above that method's valence band, aligned by the far atoms with no charge correction. They're among the ten bands on either side of the last filled one, less those that spread over the cell. Without spin or spin–orbit coupling each holds two electrons. HSE06's solid reservoirs have r²SCAN+rVV10's cells, which are scaled to its own minimum unless they hold layers, chains or molecules. In a limit that is rich in one of the host's elements, the monolayer sets the other's, and no further compound is considered. A method in which the monolayer is unstable against its elements has no such limits. Heights count from the bent sheet, and nearest atoms are in Å from the defect's middle, with z along the normal. Moments are Hirshfeld's. A small v is a vacancy.", "notes": ["Sb_Sn(-2) fits the model of its charge poorly, so its correction is less sure.", "Sb_Sn(-2) ended with another shape in rev-vdW-DF2 than it started with.", "At the charge +2, r²SCAN+rVV10 didn't hold a further hole at the defect."], "host_values": {"lattice_constants_Å": {"HSE06": [4.196, 4.51], "r²SCAN+rVV10": [4.168, 4.492], "rev-vdW-DF2": [4.267, 4.393]}, "bonds_in_HSE06_Å": {"Sn–Se": [2.69, 2.82]}, "band_gap_eV": {"HSE06": 1.6, "screened hybrid": 2.19, "r²SCAN+rVV10": 1.39, "rev-vdW-DF2": 1.01, "r²SCAN+rVV10 with spin–orbit coupling": 1.3, "G₀W₀ from r²SCAN, on HSE06's structure": 2.22}, "valence_band_from_the_vacuum_eV": {"HSE06": -4.77, "screened hybrid": -5.08, "r²SCAN+rVV10": -4.65, "rev-vdW-DF2": -4.53, "r²SCAN+rVV10 with spin–orbit coupling": -4.64}, "static_screening_length_in_r²SCAN+rVV10_Å": 116.7, "carriers_trapped_by_the_perfect_sheet": {"about": "In the same cells and methods, the sheet with no defect was searched for a pair of holes or of electrons that traps itself, from joined atoms and broken bonds, and in HSE06 for a single carrier, from a few distortions. A positive depth means that they are lower trapped than in the band, and a negative one that the state is metastable. No barrier to trapping was calculated, and none of this was checked against a measurement.", "states": [{"carriers": "two electrons", "structure_in_HSE06": "Of the host's atoms, these have drawn together: Se–Sn from 3.37 to 2.87 Å, Se–Sn from 3.37 to 2.95 Å and Sn–Sn from 4.20 to 3.13 Å. Of the host's atoms, these have drawn apart: Se–Sn from 2.82 to 3.43 Å (×2). The sheet bends by 0.4 Å across the cell.", "transition": "(0/-2)", "below_the_conduction_band_eV": {"HSE06": -0.22, "screened hybrid": 0.1, "r²SCAN+rVV10": -0.31}}]}, "formation_energy_eV_per_formula_unit": {"HSE06": -0.79, "r²SCAN+rVV10": -0.65, "rev-vdW-DF2": -0.69}}, "formation_energy_when_neutral_eV": {"from solid Sb (R-3m) and α-Sn": {"HSE06": 1.32, "r²SCAN+rVV10": 1.33, "rev-vdW-DF2": 1.32}, "on the two limits": "They are lower bounds, since a guest's own compounds with the host's elements may form first, which can raise them by several eV.", "Sn-rich, with Sb from solid Sb (R-3m)": {"HSE06": 1.32, "r²SCAN+rVV10": 1.33, "rev-vdW-DF2": 1.32}, "Se-rich, with Sb from solid Sb (R-3m)": {"HSE06": 0.53, "r²SCAN+rVV10": 0.68, "rev-vdW-DF2": 0.63}}, "charge_with_the_Fermi_level_at_mid_gap": {"HSE06": "+1", "screened hybrid": "+1", "r²SCAN+rVV10": "+1", "rev-vdW-DF2": "+1"}, "charges_stable_within_the_gap": {"HSE06": [1, -1], "screened hybrid": [1, -1]}, "charge_transition_levels": [{"transition": "(+1/0)", "from_the_vacuum_eV": {"HSE06": -3.59, "screened hybrid": -3.67, "r²SCAN+rVV10": -3.67, "rev-vdW-DF2": -3.71, "r²SCAN+rVV10 with spin–orbit coupling": -3.7}, "above_the_valence_band_eV": {"HSE06": 1.18, "screened hybrid": 1.42, "r²SCAN+rVV10": 0.98, "rev-vdW-DF2": 0.83, "r²SCAN+rVV10 with spin–orbit coupling": 0.95}, "below_the_conduction_band_eV": {"HSE06": 0.42, "screened hybrid": 0.77, "r²SCAN+rVV10": 0.4, "rev-vdW-DF2": 0.18, "r²SCAN+rVV10 with spin–orbit coupling": 0.35}, "notes_on_the_results": {"caution": ["In HSE06 the charge 0 is never the lowest (negative U)."]}}, {"transition": "(0/-1)", "from_the_vacuum_eV": {"HSE06": -3.91, "screened hybrid": -3.96, "r²SCAN+rVV10": -3.85, "rev-vdW-DF2": -3.82, "r²SCAN+rVV10 with spin–orbit coupling": -3.86}, "above_the_valence_band_eV": {"HSE06": 0.87, "screened hybrid": 1.12, "r²SCAN+rVV10": 0.8, "rev-vdW-DF2": 0.72, "r²SCAN+rVV10 with spin–orbit coupling": 0.78}, "below_the_conduction_band_eV": {"HSE06": 0.73, "screened hybrid": 1.07, "r²SCAN+rVV10": 0.59, "rev-vdW-DF2": 0.3, "r²SCAN+rVV10 with spin–orbit coupling": 0.52}, "notes_on_the_results": {"caution": ["In HSE06 the charge 0 is never the lowest (negative U)."]}}, {"transition": "(-1/-2)", "caution": "Some of these results are doubtful; see the notes after them.", "from_the_vacuum_eV": {"HSE06": -2.73, "screened hybrid": -2.84, "r²SCAN+rVV10": -2.86, "rev-vdW-DF2": -2.84, "r²SCAN+rVV10 with spin–orbit coupling": -2.88}, "above_the_valence_band_eV": {"HSE06": 2.04, "screened hybrid": 2.24, "r²SCAN+rVV10": 1.8, "rev-vdW-DF2": 1.7, "r²SCAN+rVV10 with spin–orbit coupling": 1.77}, "below_the_conduction_band_eV": {"HSE06": -0.44, "screened hybrid": -0.05, "r²SCAN+rVV10": -0.41, "rev-vdW-DF2": -0.68, "r²SCAN+rVV10 with spin–orbit coupling": -0.47}, "notes_on_the_results": {"caution": ["In HSE06 and the screened hybrid the perfect sheet's own level for trapped electrons is deeper than this one or within 0.2 eV of it, so in this step the defect holds them little better, if at all. At the charge -2 the same atoms were 0.5 eV lower as another defect, in HSE06, which isn't counted."]}}, {"transition": "(+1/-1)", "from_the_vacuum_eV": {"HSE06": -3.75, "screened hybrid": -3.81, "r²SCAN+rVV10": -3.76, "rev-vdW-DF2": -3.76, "r²SCAN+rVV10 with spin–orbit coupling": -3.78}, "above_the_valence_band_eV": {"HSE06": 1.02, "screened hybrid": 1.27, "r²SCAN+rVV10": 0.89, "rev-vdW-DF2": 0.77, "r²SCAN+rVV10 with spin–orbit coupling": 0.86}, "below_the_conduction_band_eV": {"HSE06": 0.58, "screened hybrid": 0.92, "r²SCAN+rVV10": 0.5, "rev-vdW-DF2": 0.24, "r²SCAN+rVV10 with spin–orbit coupling": 0.44}}], "agreement_of_the_methods": "HSE06, r²SCAN+rVV10 and rev-vdW-DF2 agree on the sign of the formation energy from the elements, and span 0.01 eV, or 1% of the largest. HSE06, screened hybrid, r²SCAN+rVV10 and rev-vdW-DF2 agree on its charge at mid-gap. From the vacuum, the 4 functionals' (+1/0) levels span 0.12 eV, or 8% of HSE06's gap. From the vacuum, the 4 functionals' (0/-1) levels span 0.14 eV, or 9% of HSE06's gap. From the vacuum, the 4 functionals' (-1/-2) levels span 0.13 eV, or 8% of HSE06's gap. From the vacuum, the 4 functionals' (+1/-1) levels span 0.06 eV, or 4% of HSE06's gap.", "states": [{"charge": 1, "method": "HSE06", "net_spin_μB": 0, "structure": "One Sb lies 0.19 Å inwards from a site of Sn, with 3 Se at 2.56 and 2.66 (×2) Å.", "Bader_charges_e": ["Sb +1.01"], "one_electron_levels_in_the_gap_eV": {"HSE06": [], "r²SCAN+rVV10 with spin–orbit coupling": []}, "charge_correction_eV": 0.44, "nearest_atoms": ["Sb 0.00 0.00 1.19", "Se 0.00 0.46 -1.33", "Se -2.02 -1.73 1.17", "Se 2.02 -1.73 1.17", "Se -2.09 2.67 1.19", "Se 2.08 2.67 1.19", "Sn 2.10 -2.24 -1.52", "Sn -2.10 -2.24 -1.52"]}, {"charge": 0, "method": "HSE06", "net_spin_μB": 1, "structure": "One Sb lies 0.08 Å inwards and 0.19 Å sideways from a site of Sn, with 2 Se at 2.56 and 2.65 Å. From it, that site's other neighbours are 1 Se at 3.28 Å. Of the host's atoms, these have drawn together: Se–Sn from 3.37 to 2.96 Å.", "largest_moments_μB": ["Sb 0.50", "Se 0.08", "Sn 0.06"], "Bader_charges_e": ["Sb +0.73"], "one_electron_levels_in_the_gap_eV": {"HSE06": ["0.70: up, filled, 38% on Se, 35% on Sb, 26% on Sn"], "r²SCAN+rVV10 with spin–orbit coupling": ["0.50: filled", "1.25: empty"]}, "nearest_atoms": ["Sb 0.00 0.00 1.41", "Se 0.13 0.40 -1.12", "Se -1.91 -1.83 1.28", "Se 2.46 -2.16 1.35", "Se 2.24 2.60 1.33", "Se -1.96 2.71 1.27", "Sn -4.05 0.09 1.45", "Sn -1.89 -2.28 -1.42", "Sn 2.32 2.25 -1.32", "Sn -1.98 2.36 -1.39"], "next_states_found": [{"higher_by_eV": {"HSE06": 0.06}, "net_spin_μB": 1, "structure": "One Sb lies 0.18 Å outwards and 0.07 Å sideways from a site of Sn, with 2 Se at 2.65 Å. From it, that site's other neighbours are 1 Se at 3.19 Å."}, {"higher_by_eV": {"HSE06": 0.1}, "net_spin_μB": 1, "structure": "One Sb lies 0.20 Å inwards from a site of Sn, with 3 Se at 2.55, 2.73 and 2.75 Å."}]}, {"charge": -1, "method": "HSE06", "net_spin_μB": 0, "structure": "One Sb lies 0.77 Å inwards and 0.43 Å sideways from a site of Sn, with 2 Se at 2.60 and 2.69 Å and 1 Sn at 2.96 Å. From it, that site's other neighbours are 1 Se at 3.61 Å. Of the host's atoms, these have drawn together: Se–Sn from 3.37 to 2.80 Å, Se–Sn from 3.37 to 2.88 Å and Se–Sn from 3.37 to 2.90 Å. Of the host's atoms, these have drawn apart: Se–Sn from 2.82 to 3.49 Å. The sheet bends by 0.4 Å across the cell.", "Bader_charges_e": ["Sb +0.49"], "one_electron_levels_in_the_gap_eV": {"HSE06": ["0.21: filled, 40% on Se, 37% on Sn, 22% on Sb"], "r²SCAN+rVV10 with spin–orbit coupling": ["0.22 (×2): filled"]}, "charge_correction_eV": 0.43, "nearest_atoms": ["Sb 0.00 0.00 0.63", "Se 0.77 -0.35 -1.83", "Se -1.74 -2.03 0.95", "Sn -1.66 1.96 -0.85", "Se 2.35 2.26 1.06", "Se 2.66 -2.42 0.88", "Se -1.89 2.71 1.77", "Sn -1.83 -2.52 -1.71", "Sn 2.56 1.92 -1.61", "Sn -3.87 -0.24 1.48", "Sn 4.52 -0.41 1.25"], "next_states_found": [{"higher_by_eV": {"HSE06": 0.13}, "net_spin_μB": 0, "structure": "One Sb lies 0.16 Å outwards and 0.70 Å sideways from a site of Sn, with 2 Se at 2.59 and 2.62 Å and 1 Sn at 2.93 Å. From it, that site's other neighbours are 1 Se at 3.63 Å. Of the host's atoms, these have drawn together: Se–Sn from 3.37 to 2.83 Å and Se–Sn from 3.37 to 2.96 Å. Of the host's atoms, these have drawn apart: Se–Sn from 2.82 to 3.44 Å and Se–Sn from 2.82 to 4.02 Å. The sheet bends by 0.4 Å across the cell."}, {"higher_by_eV": {"HSE06": 0.15}, "net_spin_μB": 0, "structure": "One Sb lies 0.24 Å outwards and 1.19 Å sideways from a site of Sn, with 2 Se at 2.59 and 2.64 Å and 1 Sn at 2.97 Å. From it, that site's other neighbours are 2 Se at 3.44 and 4.29 Å. Of the host's atoms, these have drawn together: Se–Sn from 3.37 to 2.87 Å and Se–Sn from 3.37 to 2.98 Å. Of the host's atoms, these have drawn apart: Se–Sn from 2.82 to 3.37 Å. The sheet bends by 0.4 Å across the cell."}]}, {"charge": -2, "method": "HSE06", "net_spin_μB": 1, "structure": "One Sb lies 0.81 Å beyond the sheet's outer plane of atoms, bridging two atoms, with 1 Se at 2.59 Å and 1 Sn at 2.90 Å. A site of Sn is empty, and around it Se–Se is 3.94, 4.08 and 4.51 Å, against 3.95 and 4.20 Å in the perfect sheet. Of the host's atoms, these have drawn together: Se–Sn from 3.37 to 2.83 Å, Se–Sn from 3.37 to 2.94 Å and Se–Sn from 3.37 to 2.97 Å. Of the host's atoms, these have drawn apart: Se–Sn from 2.82 to 3.45 Å. The sheet bends by 0.5 Å across the cell.", "largest_moments_μB": ["Sb 0.64", "Se 0.11", "Sn 0.06"], "Bader_charges_e": ["Sb +0.12"], "one_electron_levels_in_the_gap_eV": {"HSE06": ["0.06: up, filled, 39% on Se, 35% on Sn, 25% on Sb", "0.35: up, filled, 42% on Sb, 36% on Se, 22% on Sn", "0.18: down, filled, 39% on Sn, 33% on Se, 28% on Sb", "1.49: down, empty, 38% on Sb, 36% on Sn, 26% on Se"], "r²SCAN+rVV10 with spin–orbit coupling": ["0.08: filled", "0.17: filled", "0.45: filled", "1.18: empty"]}, "charge_correction_eV": 1.77, "nearest_atoms": ["Sb 0.61 0.53 2.59", "Se -0.50 -0.21 -0.43", "Se 1.42 2.54 1.18", "Sn 3.22 -0.68 2.19", "Se -2.85 -2.66 1.57", "Se 1.64 -2.90 1.78", "Se -2.75 2.23 1.48", "Sn -2.50 1.56 -1.10", "Sn 1.49 -2.73 -0.88", "Sn -2.66 -2.72 -1.07", "Sn 1.41 1.42 -1.35", "Sn -0.79 4.21 1.59"]}], "lowest_neutral_shapes_of_the_search": [{"method": "r²SCAN+rVV10, roughly, in the small cell", "above_the_lowest_eV": 0.0, "net_spin_μB": 1, "structure": "One Sb lies 0.15 Å outwards and 0.09 Å sideways from a site of Sn, with 2 Se at 2.66 Å. From it, that site's other neighbours are 1 Se at 3.13 Å."}, {"method": "r²SCAN+rVV10, roughly, in the small cell", "above_the_lowest_eV": 0.14, "net_spin_μB": 1, "structure": "One Sb lies 0.60 Å inwards and 0.35 Å sideways from a site of Sn, with 2 Se at 2.56 and 2.68 Å. From it, that site's other neighbours are 1 Se at 3.29 Å. Of the host's atoms, these have drawn together: Se–Sn from 3.36 to 2.96 Å. Of the host's atoms, these have drawn apart: Se–Sn from 2.81 to 3.36 Å. The sheet bends by 0.2 Å across the cell."}], "run_times": ["r²SCAN+rVV10 single point in our DFT code (48 atoms): 23 s on 4 vCPUs (AMD EPYC).", "r²SCAN+rVV10 rough relaxations of the search, up to eight in turn, in our DFT code, 17 runs (48 atoms): 94 to 1,759 s each on 4 vCPUs (AMD EPYC, Intel Xeon).", "relaxations with a learned potential, and not DFT (48 atoms): 7 s on one shared H100.", "relaxations with the learned potential PET-MAD, and not DFT (48 atoms): 91 s on 16 vCPUs (AMD EPYC).", "r²SCAN+rVV10 single point in our DFT code, 6 runs (100 atoms): 43 to 312 s each on 16 vCPUs (AMD EPYC, Intel Xeon).", "r²SCAN+rVV10 relaxation in our DFT code, 10 runs (100 atoms): 142 to 516 s each on 16 vCPUs (AMD EPYC, Intel Xeon).", "HSE06 single point in our DFT code (100 atoms): 12 s on one H200.", "HSE06 relaxation in our DFT code, 7 runs (100 atoms): 255 to 1,331 s each on 16 vCPUs (AMD EPYC, Intel Xeon).", "HSE06 relaxation in our DFT code, 6 runs (100 atoms): 13 to 28 s each on one H200.", "HSE06 relaxation in our DFT code (100 atoms): 22 s on one H100.", "HSE06 search for a lower electronic state in our DFT code, 2 runs (100 atoms): 35 to 36 s each on one H200.", "r²SCAN+rVV10 search for a lower electronic state in our DFT code, 4 runs (100 atoms): 114 to 460 s each on 16 vCPUs (AMD EPYC, Intel Xeon).", "screened hybrid single point in our DFT code (100 atoms): 36 s on one H200.", "screened hybrid single point with a search for a lower electronic state in our DFT code, 3 runs (100 atoms): 41 to 97 s each on one H200.", "rev-vdW-DF2 single point in our DFT code (100 atoms): 33 s on 16 vCPUs (AMD EPYC).", "rev-vdW-DF2 relaxation with a search for a lower electronic state in our DFT code, 4 runs (100 atoms): 58 to 532 s each on 16 vCPUs (AMD EPYC, Intel Xeon).", "r²SCAN+rVV10 spin–orbit single point in our DFT code (100 atoms): 15 s on one H200.", "r²SCAN+rVV10 spin–orbit single point with a search for a lower electronic state in our DFT code, 3 runs (100 atoms): 12 to 29 s each on one H200.", "HSE06 search for a lower electronic state in our DFT code, 2 runs (100 atoms): 32 to 35 s each on one H100.", "screened hybrid single point with a search for a lower electronic state in our DFT code (100 atoms): 116 s on one H100.", "r²SCAN+rVV10 spin–orbit single point with a search for a lower electronic state in our DFT code (100 atoms): 34 s on one H100."]}